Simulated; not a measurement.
{"formula": "BeO", "space_group": "P6_3mc", "property": "point defect", "of": {"defect": "Mg on Be's site"}, "method": {"name": "r²SCAN supercell at one k-point, searched from several starting structures in PBEsol, corrected for its size, and set against HSE06's band edges, with the energies of the states that are stable or nearly so from a larger supercell of 224 atoms", "program": "VASP 6.6.1, with our DFT code for the band edges and the permittivity, and pydefect 0.10.1 for the correction", "known_error": "This sort of defect wasn't checked systematically, but donors' levels deeper than 0.1 eV were 0.4 eV from measured ones on average, and anion vacancies' 0.6 eV; formation energies were 0.5 eV off for Schottky and Frenkel pairs, nearly all in halides, and a like calculation of neutral oxygen vacancies was 0.8 eV off; those tests had no larger supercell."}, "notes": ["Charges from +2 to −2 were calculated, in a supercell of 104 atoms whose images lie 9.7 Å apart. There, at one mean-value k-point, away from Γ, VASP relaxed 18 defect structures with PBEsol, and then, with r²SCAN, the best at each charge that the defect held. A relaxation stops, often at its first step in the second functional, once it is predicted to gain under 4 meV more in the first or 8 meV in the second, and that gain is counted. One that runs out of steps may have up to 50 meV left. The size correction (after Kumagai and Oba) uses a static permittivity of 6.7 to 7.5 by axis.", "O₂ is taken as no richer than at 1000 K and 1 bar, and all else is at 0 K.", "An electron that might trap itself beside it wasn't sought. This Mg has its usual valence at a charge of 0, so at −2 the last electrons may be trapped on the host's atoms beside it. Only the nearest neighbours are listed, so longer bonds may be left out. HSE06 often makes so wide a gap too narrow, by a few tenths of an eV or, in the widest, by over 2 eV, so levels may lie further from one edge or both than is given, and one just inside the true gap may be missed. The edges' error also passes into the formation energies of charged states, and of those with a shallow or localised carrier.", "The remaining notes are on the crystal's structure and ground state.", "The gap in r²SCAN is typically 20 to 30% too narrow, by our tests."], "caution": "Some of these results are doubtful; see the notes after them.", "values": {"host_band_gap_eV": 9.57, "stable_charges": [0, -2], "further_charges_may_be_stable": true, "transition_levels": [{"charges": "0/-2", "above_valence_band_eV": 9.38, "below_conduction_band_eV": 0.19}], "formation_energy_with_fermi_level_at_valence_band_top_eV": {"0": 1.33, "-1": 10.75, "-2": 20.1}, "formation_energy_with_fermi_level_in_mid_gap_eV": 1.33, "growth_for_these_energies": {"favours_the_defect": "most", "chemical_potentials_from_elements_at_0_K_eV": {"Mg": -4.85, "Be": -4.86}, "in_equilibrium_with": ["solid MgO from the Materials Project"]}}, "structure": {"cell": {"a": 2.691, "c": 4.37}, "sites": [["Be", "2b", "1/3", "2/3", 0], ["O", "2b", "1/3", "2/3", 0.3777]], "relaxed_in": "r²SCAN", "starting_structure": "a measured one from the Crystallography Open Database"}, "ground_state": {"method": "r²SCAN", "program": "our DFT code", "energy_above_hull_meV_per_atom": 0, "magnetic_order": "none"}, "notes_on_the_results": {"notes": ["Aligned by the mean electrostatic potential, HSE06's valence-band top lies 0.88 eV below r²SCAN's, and its conduction-band bottom 0.12 eV above r²SCAN's, whose gap is 8.58 eV with the supercell's settings. Unless it is said below, a deep level stays put while those edges move, so its depth changes by that edge's shift.", "With r²SCAN, VASP also relaxed the states that are stable or nearly so in a larger supercell, of 224 atoms whose images lie 12.5 Å apart, and corrected them likewise. That changed their energies by +0.01 eV at +1 with the hole trapped, −0.04 eV at 0, −0.10 eV at −1 and −0.28 eV at −2. The results include those changes, while the structures, the relaxation that follows a capture and any other state's energy are the first cell's. Counting from the valence-band top, the first cell alone gave (+1/0) at 0.64 eV; (0/−1) at 9.47 eV; (−1/−2) at 9.53 eV. Not all of that is settled.", "The level (0/−2) takes more than one electron at once, but there the charge −1 lies 0.03 eV higher, so near that a negative U isn't shown.", "At a charge of 0, it has 4 O at 1.86 Å, where Be had 4 O at 1.64 Å. At a charge of −2, it has 4 O at 1.90 to 1.92 Å and 2 Be at 2.23 Å, where Be had 4 O at 1.64 Å. At a charge of +1 the defect has the localised hole. It is shared by two O, which close from 2.54 to 2.29 Å and hold 44% and 35% of its orbital.", "The following capture's numbers are only for information, and aren't settled, since the energy of one of its two charges isn't. At a charge of +1 the defect can capture an electron from the conduction-band bottom, which frees 8.98 eV. The atoms then move, by 1.2 amu^½ Å in mass-weighted distance, and give 1.56 eV to phonons, so the emission peaks at 7.42 eV. Of that relaxation, 0.44 eV is the correction for the cell's size, mostly for the ions' polarisation beyond it. The motion and its forces are only those within the cell. By the forces that set off that motion, the phonons' mean energy is 99 meV, and so the Huang–Rhys factor is 16. That makes the band 0.93 eV wide at half its height in the cold, and 0.95 eV at 300 K. The two states' parabolas cross 8.8 eV up, which is the classical barrier to capture without light. Any error in HSE06's gap passes into these energies.", "That near the conduction-band bottom, and at so high a charge, (0/−2) may not lie in the gap at all, given the error of the correction for the cell's size.", "A hole traps itself beside it by 0.59 eV, and in the perfect crystal by 0.62 eV, so the defect hardly binds it, and the energy and levels at a charge of +1 aren't counted.", "These numbers aren't settled, and are only for information. With the Fermi level at the valence-band top, the formation energy came out at 2.78 eV at a charge of +2 and 0.74 eV at +1. A localised carrier's energy is from an orbital of the distorted cell without it, and moves with its band edge from r²SCAN to HSE06. Counted from the valence-band top, the runs put the level (+1/0) at 0.59 eV."]}, "run_times": {"this_property": ["Our DFT code, r²SCAN single point (4 atoms, 486 k-points): 7 s on 4 vCPUs (Intel Xeon Platinum 8259CL).", "Our DFT code, HSE06 single point (4 atoms, 245 k-points): 2 s on 16 vCPUs (AMD EPYC).", "Our DFT code, r²SCAN single point with band energies (4 atoms, 847 k-points, bands at 4 k-points): 4 s on 4 vCPUs (AMD EPYC).", "Our DFT code, r²SCAN DFPT Γ-point phonons, permittivity and Born charges with their ground state (4 atoms, 486 k-points, 486-point k-mesh for the density and further k-points of its own for the field's response): 9 s on 4 vCPUs (AMD EPYC).", "pydefect, finite-size charge corrections, 28 runs: 2 to 4 s each on 4 vCPUs (AMD EPYC), summing to 71 s.", "Its runs, timed or not, include those on the perfect crystal, and any on an element, but not those behind its hull of competing phases."]}}